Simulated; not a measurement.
{"formula": "Zr2Ti5Co2Ni", "space_group": "P4/mbm", "property": "magnetic ground state among collinear orders", "method": {"name": "r²SCAN", "program": "dft", "known_error": "On metals of V to Ni other than oxides and halides in our tests, it told rightly whether a magnet has a net moment or is an antiferromagnet in 82 of 96, made strong magnets' net moments 14% too large on average, and gave moments to 13 of 22 that have no magnetic order. Its competing phases and elements may have used any of our builds. Put on one zero, their energies agreed within 0.13 meV per atom in nine of ten, but about one magnetic run in fifty ended in another state."}, "notes": ["The moments are spins alone, and a site's is that within a sphere whose radius is about 0.4 of its atom's shortest bond.", "A label such as Ti1 counts that element's sites, in the structure's order.", "The polarisation is averaged over about 0.1 eV.", "Moments that are too large can reverse the polarisation's sign, as they do in iron.", "r²SCAN puts the magnetic metals Cr, Fe and Co too low in energy beside many of their compounds, so one that has been made can seem unstable, most of all where that element is among its competing phases.", "In our tests r²SCAN made most magnetic metals' net moments too large, a few by over half. A weak moment can be several times too large, and even a large one may not be real."], "caution": "Some of these results are doubtful; see the notes after them.", "structure": {"cell": {"a": 10.338, "c": 3.018}, "sites": [["Zr", "4g", 0.1777, 0.6777, 0], ["Ti", "2c", 0, 0.5, 0.5], ["Ti", "8j", 0.0563, 0.1995, 0.5], ["Co", "4g", 0.3696, 0.8696, 0], ["Ni", "2a", 0, 0, 0]], "relaxed_in": "r²SCAN", "starting_structure": "a calculated one from the Alexandria database"}, "values": {"magnetic_order": "ferrimagnetic", "kind_of_order_is_decided_in_this_method": false, "net_moment_μB_per_formula_unit": 1.54, "magnetisation_T": 0.11, "site_moments_μB": {"Zr": 0.1, "Ti1": 0.17, "Ti2": 0.21, "Co": -0.49, "Ni": 0.44}, "spin_polarisation_at_fermi_level_percent": 2, "list_of_orders": [{"order": "the ground state's order (spins opposed in all of the Co–Ti1 pairs at 2.43 Å, all of the Co–Ti2 pairs at 2.44 Å, none of the Ni–Ni pairs at 3.02 Å and none at 7.31 Å)", "energy_meV_per_magnetic_atom": 0}, {"order": "spins opposed in all of the Ni–Ni pairs at 3.02 Å and all at 7.31 Å (no moment on Ti and no moment on Co)", "energy_meV_per_magnetic_atom": 1.2}, {"order": "spins opposed in all of the Ni–Ni pairs at 3.02 Å and none at 7.31 Å (no moment on Ti and no moment on Co)", "energy_meV_per_magnetic_atom": 5.1}]}, "ground_state": {"method": "r²SCAN", "program": "dft", "energy_above_hull_meV_per_atom": 55}, "notes_on_the_results": {"notes": ["By their coarse meshes of k-points, the list's energies can be several meV off.", "The magnetic order is undecided, since the lowest states are too close to rank with confidence. One of them has opposed spins and no net moment, and the values are for another. Spins are parallel out to 3.81 Å, and opposed in all of the Co–Ni pairs at 4.05 Å and in none of the Co–Co pairs at 4.86 Å. DFT often gives a metal weak moments that the real one lacks, so this one's may not be real.", "No state is clearly lower than this one, of those found from 59 collinear starts. The list's distances and energies, per Co or Ni atom, are from rougher runs with fewer k-points, on the structure relaxed from parallel spins. Some spins of a parallel start turned over by themselves, so there is no relaxed parallel state to compare with. The list leaves out further states, from +7.2 up."]}}